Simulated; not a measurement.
{"material": "Y on AlAs(110)", "family": "semiconductors under one contact", "design": {"semiconductor": "AlAs", "face": "(110)", "contact": "Y"}, "name": "Y on AlAs(110)", "semiconductor": "AlAs", "semiconductor_face": "(110)", "contact": "Y", "contact_structure": "hcp", "contact_space_group": "P6_3/mmc", "spin": "none, so any magnetic order is left out", "terminating_element": null, "segregated_element": null, "method": "Periodic cells of alternating semiconductor and contact, each with two interfaces and its own orientation of the contact, which takes the strain. The learned potential PET-MAD chose each cell's endings and arrangement. Our DFT code then relaxed all but the semiconductor's middle in r²SCAN (PAW, 480 eV). A barrier joins r²SCAN's Fermi level to the bulk's HSE06 band edges through the electrostatic potential in that middle, with spin–orbit coupling in the valence edge. It and the interface energy are means of the cell's two interfaces. The interface energy is against the bulk semiconductor and the strained contact, whose strain energy is the learned potential's, at the chemical potentials given, which are in the middle of any range that is left free, and against the pure element for any added atoms. That with no reservoir has each cell at the potentials that favour it least, of those that the two crystals allow. A relaxation has settled once its forces are under 0.12 eV/Å and the next step promises under 0.03 eV, or once they are under 0.35 eV/Å and two steps have gained under 0.03 eV.", "check_against_measurements": {"summary": "The calculated electron barriers were compared with 84 published values, for cleanly laid metals and a few silicides on 16 semiconductors, and their difference between two semiconductors under one contact was 0.42 eV off (root mean square), or 0.38 eV without two partly finished cases. Diamond, SiC, GaN and ZnO were then set aside, as their barriers had been 0.6 to 1.2 eV off in separate checks of changing the contact, and on the other eleven it was 0.30 eV off, against 0.58 eV for predicting none, with barriers that were 0.16 eV too low on average, and nearly 0.4 eV on ZnS, ZnTe and CdTe. The difference between two contacts on one III–V crystal was worse than predicting none, and so was that between two nitrides or other such compounds on Si or Ge. On Ge, counting a later comparison, six of the seven contacts that were calculated under 0.35 eV measure 0.49 to 0.60. The ordered alloys, InAs, GaSb, AlSb, AlP, BP, BAs, BeTe, CdSe, the polar faces of CdS, compound contacts on any of these but Si and Ge, hole barriers, interface energies and the effect of changing the face are unchecked.", "properties": {"electron barrier": {"bar": "missed, with an error in a change of 0.42 eV, against a bar of 0.40 and 1.50 for predicting no change, once two partly finished cases are counted", "least_change_taken_as_resolved": "0.45 eV"}}, "failed": {"a barrier's change between two contacts on one III–V crystal": "an error in a change of 0.22 eV, against a bar of 0.40 and 0.17 for predicting no change", "a barrier's change between two nitrides or other such compounds on Si or Ge": "an error in a change of 0.36 eV, against a bar of 0.40 and 0.26 for predicting no change"}}, "notes": ["arsenic's chemical potential is against its layers as r²SCAN relaxed them, which lie much further apart than in grey arsenic", "every interface is clean and at 0 K; the search lets the outer 3 to 4 Å of each crystal mix, which for a reactive metal can take up most or all of the contact, as that may be only 11 Å thick", "the search is short and can miss the lowest arrangement, and the barriers have no image lowering or band bending", "the k-mesh is shifted to leave out the zone's centre, so states at a band's very edge aren't sampled; a negative barrier means that the Fermi level lies in the band, and its size is rough", "VASP supplied the band edges' small steps from the k-mesh to the true extrema, and the spin–orbit shift"], "caution": "Some of these results are doubtful; see the notes after them.", "electron_barrier_eV": 0.46, "hole_barrier_eV": 1.54, "hse06_band_gap_eV": 1.99, "interface_energy_J_per_m2": -2.2, "interface_energy_with_no_reservoir_J_per_m2": -1.84, "values_are": "means over the cells", "cells_without_a_result": 0, "barrier_standard_error_eV": 0.14, "barrier_standard_error_is": "from the 0.14 eV by which such a contact's cells usually scatter", "chemical_potentials_against_the_elements_eV": {"Al": -0.63, "As": -0.63, "Y": 0.0}, "cells": [{"contact_face": "(0001)", "contact_strains_percent": [3.1, -6.0], "area_angstrom2": 113.9, "formula": "Al60As68Y50", "electron_barrier_eV": 0.46, "hole_barrier_eV": 1.54, "interface_energy_J_per_m2": -2.2, "rough_electron_barriers_at_the_semiconductors_upper_and_lower_faces_from_the_field_in_its_middle_eV": [0.58, 0.33], "depth_of_the_deepest_atom_whose_bonding_differs_from_the_bulks_angstrom": 4.2, "k_mesh": [4, 2, 1], "largest_force_eV_per_angstrom": 0.099, "relaxation_settled": true, "thickest_mixed_layer_angstrom": 7.0, "contact_atoms": 50, "contact_atoms_over_3.6_angstrom_from_the_semiconductors": 7, "structure_from_the_learned_potential": {"lattice_angstrom": [[-8.028, 5.676, 0.0], [-4.014, -11.353, 0.0], [3.619, -2.616, 38.464]], "species": ["Y", "Y", "Y", "Y", "Y", "Y", "Y", "Y", "Y", "Y", "As", "As", "As", "As", "As", "Al", "As", "Y", "Y", "Y", "Y", "Y", "Y", "Al", "Al", "Y", "Al", "Y", "Y", "Y", "As", "As", "As", "As", "Al", "Al", "Al", "As", "As", "Al", "Al", "Al", "As", "As", "Al", "As", "Al", "As", "Al", "As", "Al", "As", "Al", "As", "Al", "As", "Al", "As", "Al", "As", "Al", "As", "Al", "As", "Al", "As", "Al", "As", "Al", "As", "Al", "As", "Al", "As", "Al", "As", "Al", "As", "Al", "As", "Al", "As", "Al", "As", "Al", "As", "Al", "As", "Al", "As", "Al", "As", "Al", "As", "Al", "As", "Al", "As", "Al", "As", "Al", "As", "Al", "As", "Al", "As", "Al", "As", "Al", "As", "Al", "As", "Al", "As", "Al", "As", "Al", "As", "As", "As", "Al", "As", "As", "Al", "As", "Al", "Al", "Al", "As", "Al", "As", "Y", "Al", "Al", "Al", "As", "As", "As", "Y", "Al", "Al", "Y", "Al", "Y", "Y", "Y", "Y", "Y", "Y", "As", "Y", "As", "As", "As", "Al", "Y", "As", "As", "Y", "Y", "Y", "Y", "Y", "Y", "Y", "Y", "Y", "As", "Y", "Y", "Y", "Y", "Y", "Y", "Y", "Y", "Y", "Y"], "cartesian_positions_angstrom": [[-5.602, -0.579, -16.273], [-2.122, -1.71, -16.163], [-8.515, -2.71, -16.08], [-3.85, -7.507, -16.011], [-6.548, 2.872, -16.192], [-11.422, -5.142, -16.171], [-5.135, -4.05, -15.967], [-2.809, 1.581, -15.966], [-9.531, 0.742, -15.744], [-8.043, -6.294, -15.63], [-6.971, 0.871, -14.359], [-4.923, -9.069, -13.86], [-7.151, -4.317, -13.802], [-3.91, -0.618, -13.794], [-6.434, 4.567, -13.701], [-3.118, -3.104, -13.601], [-9.841, -1.136, -13.613], [-10.045, -3.939, -13.234], [-4.731, -6.167, -13.151], [-6.902, -1.587, -13.002], [-4.69, 2.164, -13.031], [-1.168, -0.372, -12.928], [-8.413, 1.767, -12.221], [-4.357, -8.746, -11.36], [-3.804, -3.972, -11.197], [-7.483, -4.824, -10.962], [-7.184, -7.659, -10.774], [-10.045, -1.157, -10.68], [-6.293, 4.474, -10.681], [-4.036, -0.595, -10.738], [-5.856, -2.705, -10.456], [-5.944, 1.646, -10.375], [-10.181, -4.03, -10.313], [-2.159, 1.475, -10.232], [-1.218, -1.763, -10.328], [-4.93, -6.294, -10.254], [-7.264, -0.401, -10.195], [-1.838, -4.164, -9.743], [-8.062, -6.988, -8.244], [-6.068, -8.566, -8.066], [-10.062, -2.933, -8.059], [-5.982, 2.774, -8.049], [-7.949, 4.313, -8.111], [-4.022, -7.108, -8.074], [-5.96, -2.682, -7.927], [-8.081, -1.403, -8.039], [-2.008, -2.71, -7.806], [-3.967, -1.295, -7.981], [-4.014, 0.0, -6.021], [-6.021, -4.257, -6.021], [-8.028, -5.676, -6.021], [-6.021, 1.419, -6.021], [0.0, 0.0, -6.021], [-2.007, -4.257, -6.021], [-4.014, -5.676, -6.021], [-6.021, -9.934, -6.021], [-8.028, 0.0, -6.021], [-10.034, -4.257, -6.021], [-6.021, -8.514, -4.014], [-4.014, -1.419, -4.014], [-6.021, -2.838, -4.014], [-8.028, -7.095, -4.014], [-10.034, -2.838, -4.014], [-8.028, 4.257, -4.014], [-2.007, -2.838, -4.014], [-4.014, -7.095, -4.014], [-6.021, 2.838, -4.014], [-8.028, -1.419, -4.014], [-4.014, -5.676, -2.007], [-2.007, 1.419, -2.007], [-4.014, 0.0, -2.007], [-6.021, -4.257, -2.007], [-8.028, 0.0, -2.007], [-10.034, -4.257, -2.007], [0.0, 0.0, -2.007], [-2.007, -4.257, -2.007], [-8.028, -5.676, -2.007], [-6.021, 1.419, -2.007], [-2.007, -2.838, 0.0], [-4.014, -7.095, 0.0], [-6.021, -8.514, 0.0], [-4.014, -1.419, 0.0], [-6.021, 2.838, 0.0], [-8.028, -1.419, 0.0], [-10.034, -2.838, 0.0], [-8.028, 4.257, 0.0], [-6.021, -2.838, 0.0], [-8.028, -7.095, 0.0], [0.0, 0.0, 2.007], [-2.007, -4.257, 2.007], [-4.014, -5.676, 2.007], [-2.007, 1.419, 2.007], [-8.028, -5.676, 2.007], [-6.021, 1.419, 2.007], [-8.028, 0.0, 2.007], [-10.034, -4.257, 2.007], [-4.014, 0.0, 2.007], [-6.021, -4.257, 2.007], [-10.034, -2.838, 4.014], [-8.028, 4.257, 4.014], [-2.007, -2.838, 4.014], [-4.014, -7.095, 4.014], [-6.021, -2.838, 4.014], [-8.028, -7.095, 4.014], [-6.021, 2.838, 4.014], [-8.028, -1.419, 4.014], [-6.021, -8.514, 4.014], [-4.014, -1.419, 4.014], [-8.028, 0.0, 6.021], [-10.034, -4.257, 6.021], [0.0, 0.0, 6.021], [-2.007, -4.257, 6.021], [-4.014, 0.0, 6.021], [-6.021, -4.257, 6.021], [-8.028, -5.676, 6.021], [-6.021, 1.419, 6.021], [-4.014, -5.676, 6.021], [-2.007, 1.419, 6.021], [-4.084, -1.368, 7.971], [-3.986, -7.204, 8.01], [-2.069, -2.695, 7.845], [-7.968, -7.034, 8.055], [-8.082, -1.393, 8.082], [-6.063, -2.787, 7.942], [-8.013, 4.313, 8.143], [-6.028, -8.537, 8.042], [-5.936, 2.882, 8.086], [-9.982, -2.939, 8.09], [-2.333, -4.206, 9.727], [-4.131, -5.788, 9.992], [-6.076, -4.189, 9.935], [-3.931, -0.119, 10.407], [-7.872, -5.864, 10.259], [-8.005, 5.749, 10.265], [-8.384, -0.549, 10.428], [-9.849, -4.195, 10.285], [-5.816, -9.629, 10.347], [-5.619, 2.217, 10.499], [-8.366, 2.818, 10.912], [-6.02, -2.181, 11.449], [-3.261, -2.908, 11.914], [-3.746, -8.377, 11.915], [-2.345, -5.621, 12.132], [-7.439, -8.441, 12.29], [-9.999, -6.238, 12.406], [-5.613, -5.189, 12.617], [-6.678, 0.577, 12.651], [-8.656, -2.664, 13.197], [-1.465, -0.2, 13.257], [-7.53, 3.16, 13.702], [-4.952, -1.891, 14.147], [-5.464, -7.616, 14.193], [-10.855, -4.464, 14.314], [-4.115, 0.886, 14.258], [-3.024, -6.671, 14.465], [-1.851, -3.75, 14.596], [-6.836, -4.037, 14.858], [-7.934, -0.554, 14.895], [-7.565, 4.635, 16.1], [-7.586, -8.07, 16.064], [-6.428, 1.309, 16.265], [-4.988, -5.472, 16.388], [-4.135, -8.9, 16.541], [-8.91, -4.616, 16.661], [-3.022, -0.564, 16.621], [-6.484, -2.15, 17.015], [-9.657, -0.642, 17.128], [-9.189, 2.549, 17.355], [-1.127, -1.146, 19.508], [-5.703, 3.472, 19.202], [-6.321, -9.193, 19.305], [-8.372, 0.994, 19.635], [-5.003, -0.114, 19.455], [-3.571, -6.908, 19.704], [-7.944, -2.425, 19.768], [-3.755, -3.456, 19.045], [-10.651, -4.518, 19.776], [-6.903, -5.696, 19.383]]}, "structure_relaxed_in_r2scan": {"lattice_angstrom": [[-8.028, 5.676, 0.0], [-4.014, -11.353, 0.0], [3.646, -2.6, 38.454]], "species": ["Y", "Y", "Y", "Y", "Y", "Y", "Y", "Y", "Y", "Y", "As", "As", "As", "As", "As", "Al", "As", "Y", "Y", "Y", "Y", "Y", "Y", "Al", "Al", "Y", "Al", "Y", "Y", "Y", "As", "As", "As", "As", "Al", "Al", "Al", "As", "As", "Al", "Al", "Al", "As", "As", "Al", "As", "Al", "As", "Al", "As", "Al", "As", "Al", "As", "Al", "As", "Al", "As", "Al", "As", "Al", "As", "Al", "As", "Al", "As", "Al", "As", "Al", "As", "Al", "As", "Al", "As", "Al", "As", "Al", "As", "Al", "As", "Al", "As", "Al", "As", "Al", "As", "Al", "As", "Al", "As", "Al", "As", "Al", "As", "Al", "As", "Al", "As", "Al", "As", "Al", "As", "Al", "As", "Al", "As", "Al", "As", "Al", "As", "Al", "As", "Al", "As", "Al", "As", "Al", "As", "As", "As", "Al", "As", "As", "Al", "As", "Al", "Al", "Al", "As", "Al", "As", "Y", "Al", "Al", "Al", "As", "As", "As", "Y", "Al", "Al", "Y", "Al", "Y", "Y", "Y", "Y", "Y", "Y", "As", "Y", "As", "As", "As", "Al", "Y", "As", "As", "Y", "Y", "Y", "Y", "Y", "Y", "Y", "Y", "Y", "As", "Y", "Y", "Y", "Y", "Y", "Y", "Y", "Y", "Y", "Y"], "cartesian_positions_angstrom": [[-5.544, -0.556, -16.236], [-2.115, -1.712, -16.16], [-8.532, -2.76, -16.102], [-3.826, -7.525, -16.017], [-6.544, 2.868, -16.168], [-11.387, -5.118, -16.152], [-5.167, -4.05, -15.958], [-2.826, 1.622, -15.95], [-9.527, 0.709, -15.726], [-8.057, -6.293, -15.636], [-6.982, 0.857, -14.335], [-4.854, -9.108, -13.883], [-7.144, -4.364, -13.754], [-3.909, -0.62, -13.772], [-6.446, 4.538, -13.685], [-3.12, -3.102, -13.594], [-9.84, -1.141, -13.578], [-9.995, -3.959, -13.189], [-4.727, -6.15, -13.179], [-6.893, -1.625, -13.018], [-4.727, 2.141, -13.014], [-1.163, -0.397, -12.942], [-8.374, 1.787, -12.214], [-4.357, -8.753, -11.376], [-3.798, -3.993, -11.209], [-7.488, -4.826, -10.916], [-7.148, -7.686, -10.786], [-10.037, -1.159, -10.657], [-6.284, 4.495, -10.668], [-4.012, -0.621, -10.708], [-5.863, -2.695, -10.446], [-5.897, 1.641, -10.329], [-10.195, -4.038, -10.278], [-2.134, 1.476, -10.21], [-1.218, -1.75, -10.337], [-4.946, -6.298, -10.267], [-7.251, -0.394, -10.2], [-1.811, -4.171, -9.744], [-8.067, -6.972, -8.209], [-6.091, -8.545, -8.071], [-10.086, -2.919, -8.049], [-5.982, 2.795, -8.035], [-7.964, 4.312, -8.103], [-4.046, -7.098, -8.074], [-5.976, -2.662, -7.933], [-8.091, -1.393, -8.03], [-1.999, -2.715, -7.822], [-3.961, -1.329, -7.945], [-4.014, 0.0, -6.021], [-6.021, -4.257, -6.021], [-8.028, -5.676, -6.021], [-6.021, 1.419, -6.021], [0.0, 0.0, -6.021], [-2.007, -4.257, -6.021], [-4.014, -5.676, -6.021], [-6.021, -9.934, -6.021], [-8.028, 0.0, -6.021], [-10.034, -4.257, -6.021], [-6.021, -8.514, -4.014], [-4.014, -1.419, -4.014], [-6.021, -2.838, -4.014], [-8.028, -7.095, -4.014], [-10.034, -2.838, -4.014], [-8.028, 4.257, -4.014], [-2.007, -2.838, -4.014], [-4.014, -7.095, -4.014], [-6.021, 2.838, -4.014], [-8.028, -1.419, -4.014], [-4.014, -5.676, -2.007], [-2.007, 1.419, -2.007], [-4.014, 0.0, -2.007], [-6.021, -4.257, -2.007], [-8.028, 0.0, -2.007], [-10.034, -4.257, -2.007], [0.0, 0.0, -2.007], [-2.007, -4.257, -2.007], [-8.028, -5.676, -2.007], [-6.021, 1.419, -2.007], [-2.007, -2.838, 0.0], [-4.014, -7.095, 0.0], [-6.021, -8.514, 0.0], [-4.014, -1.419, 0.0], [-6.021, 2.838, 0.0], [-8.028, -1.419, 0.0], [-10.034, -2.838, 0.0], [-8.028, 4.257, 0.0], [-6.021, -2.838, 0.0], [-8.028, -7.095, 0.0], [0.0, 0.0, 2.007], [-2.007, -4.257, 2.007], [-4.014, -5.676, 2.007], [-2.007, 1.419, 2.007], [-8.028, -5.676, 2.007], [-6.021, 1.419, 2.007], [-8.028, 0.0, 2.007], [-10.034, -4.257, 2.007], [-4.014, 0.0, 2.007], [-6.021, -4.257, 2.007], [-10.034, -2.838, 4.014], [-8.028, 4.257, 4.014], [-2.007, -2.838, 4.014], [-4.014, -7.095, 4.014], [-6.021, -2.838, 4.014], [-8.028, -7.095, 4.014], [-6.021, 2.838, 4.014], [-8.028, -1.419, 4.014], [-6.021, -8.514, 4.014], [-4.014, -1.419, 4.014], [-8.028, 0.0, 6.021], [-10.034, -4.257, 6.021], [0.0, 0.0, 6.021], [-2.007, -4.257, 6.021], [-4.014, 0.0, 6.021], [-6.021, -4.257, 6.021], [-8.028, -5.676, 6.021], [-6.021, 1.419, 6.021], [-4.014, -5.676, 6.021], [-2.007, 1.419, 6.021], [-4.09, -1.384, 7.94], [-4.0, -7.202, 7.995], [-2.072, -2.706, 7.872], [-7.976, -7.044, 8.03], [-8.106, -1.412, 8.044], [-6.08, -2.793, 7.969], [-8.021, 4.308, 8.11], [-6.034, -8.543, 8.062], [-5.948, 2.889, 8.102], [-10.002, -2.944, 8.108], [-2.426, -4.172, 9.755], [-4.167, -5.83, 10.016], [-6.109, -4.205, 9.936], [-4.002, -0.113, 10.382], [-7.886, -5.877, 10.238], [-8.008, 5.713, 10.257], [-8.173, -0.582, 10.391], [-9.854, -4.235, 10.266], [-5.803, -9.687, 10.337], [-5.616, 2.32, 10.528], [-8.421, 2.772, 10.979], [-6.015, -2.17, 11.43], [-3.269, -2.893, 11.912], [-3.728, -8.372, 11.922], [-2.179, -5.63, 12.068], [-7.382, -8.393, 12.267], [-10.026, -6.292, 12.412], [-5.602, -5.164, 12.602], [-6.709, 0.558, 12.63], [-8.63, -2.688, 13.173], [-1.462, -0.259, 13.227], [-7.548, 3.13, 13.727], [-4.973, -1.861, 14.15], [-5.434, -7.567, 14.179], [-10.85, -4.51, 14.316], [-4.118, 0.934, 14.182], [-3.005, -6.702, 14.442], [-1.905, -3.734, 14.568], [-6.842, -4.08, 14.849], [-7.916, -0.596, 14.903], [-7.552, 4.608, 16.094], [-7.565, -8.052, 16.087], [-6.448, 1.308, 16.252], [-4.911, -5.438, 16.357], [-4.176, -8.965, 16.514], [-8.884, -4.672, 16.696], [-3.021, -0.517, 16.609], [-6.513, -2.184, 16.973], [-9.67, -0.634, 17.133], [-9.207, 2.526, 17.341], [-1.064, -1.153, 19.473], [-5.636, 3.546, 19.177], [-6.295, -9.194, 19.312], [-8.415, 1.026, 19.665], [-5.051, -0.105, 19.451], [-3.553, -6.94, 19.686], [-7.858, -2.397, 19.807], [-3.737, -3.426, 19.085], [-10.627, -4.477, 19.744], [-6.788, -5.679, 19.31]]}}], "notes_on_the_results": {"notes": ["in cell 1 the two interfaces together are rich in the semiconductor's anions, as the search could choose among a face's endings and add atoms; a real contact with fewer to draw on could have another barrier", "in its cell the two crystals have mixed, so the interface isn't abrupt: the barrier there is that of the mixed layer found, and not of the contact's own crystal and face, and the interface energy includes the heat of that reaction, as far as this thin cell and short search let it go", "the search could add or remove atoms at the chemical potentials given, as if from a reservoir, and the interface energy includes what that gained; had the two crystals been their only source, with pure elements left over, the same cells would give −1.84 J/m², or less if those elements reacted in turn"]}, "run_times": ["structure search with the learned potential PET-MAD, 2 runs (178 to 196 atoms): 535 to 738 s each on 16 vCPUs (AMD EPYC, Intel Xeon).", "r²SCAN relaxation in our DFT code (178 atoms): 271 s on 16 vCPUs (Intel Xeon).", "r²SCAN single point in our DFT code (178 atoms): 328 s on 60 vCPUs (AMD EPYC)."]}